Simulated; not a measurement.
{"material": "perovskite CaTiO₃ with 2 La for Ca and 1 Ca vacancy in 8 formula units, in the lowest arrangement found, stress-free", "wanted": "its permittivity, soft modes and gap, as a capacitor's dielectric", "series": ["perovskite ATiO₃ with 2 La for A and 1 A vacancy in 8 formula units, in the lowest arrangement found, stress-free: A changes", "perovskite CaTiO₃ with 2 M for Ca and 1 Ca vacancy in 8 formula units, in the lowest arrangement found, stress-free: M changes"], "method": "Plane-wave PAW DFT in VASP 6.6.1 (a patched build, r10), at 0 K and without spin, in a neutral periodic cell, Ca₅La₂Ti₈O₂₄. It has a cutoff of 600 eV, mostly the GW potentials, a correction for Pulay stress, and 8 k-points, moved a quarter of a step off Γ. The learned potential PET-MAD relaxed all 6 distinct arrangements of the added and missing atoms. It then searched for distortions from 190 shaken starts, and PBEsol relaxed its lowest 5 minima and went on from the lowest. The arrangements had two searches, of which the second and longer favoured symmetric ones, and replaced the first only if PBEsol put it 3 meV per formula unit lower. As the cell repeats, its added La atoms form endless rows of sites under 4 Å apart. Each functional relaxed the atoms and the lattice itself, and went on downhill wherever a vibration at Γ was unstable, alone or with a strain, whose stiffness was taken from the learned potential. So only distortions with this cell's period were tried. Force constants are by central differences: along all 114 directions in PBEsol, and along the soft and polar ones (17 in r²SCAN+rVV10 and 17 in the LDA) in the others, with PBEsol's between the rest. Optical permittivities and Born charges are by perturbation theory, which VASP doesn't have for meta-GGAs. So each permittivity that is labelled r²SCAN+rVV10 has that functional's structure and forces, but PBEsol's optical part and Born charges on that structure. For fields of 1 MV/cm, the atoms are relaxed at fixed strain under the field's forces on their zero-field Born charges, with the symmetry that the field leaves. Gaps are on a finer mesh through Γ. A hybrid's is for the r²SCAN+rVV10 structure, as PBEsol's gap there plus the hybrid's change from it on a coarse mesh. The dielectric-dependent hybrid is PBE0 with its share of exact exchange set to 1 over PBEsol's mean optical permittivity there.", "definitions": "Permittivities are relative and at fixed strain, for one domain with classical ions at 0 K, and have no part from moving walls, hopping defects or carriers. a, b and c are the conventional axes of the ideal perovskite structure, as this cell deforms them. Where it shears them, values along a, b and c are along the three perpendicular directions that lie nearest to them. A mean is a third of the trace. A numerical range is for every force constant being 0.1 eV/Å² stiffer or softer, and a permittivity is given as over a value where a direction that carries a dipole is too flat to resolve. The permittivity between two fields is the change in electric displacement over the change in field, each applied to the relaxed cell. An axis's soft mode is the lowest transverse vibration that gives at least a tenth of the ions' permittivity along it, or else the one that gives most. Where several give about a tenth, a slight change in the forces can change which that is. A negative frequency is an imaginary one. A polar distortion is one that allows a polarisation which the ions on their ideal sites wouldn't, and may be only a dopant's off-centring. Shifts are from the nearest ideal sites, less the anions' mean shift. Their polarisation has no part from the electrons, and includes that of the atoms that move around a dopant or vacancy, which isn't ferroelectricity. Space groups hold within 0.012 Å, and coordinations are Hoppe's effective ones. A cell's framework is the bonds of the cations on Ti's sites, up to 1.3 times each one's mean length. The cell counts as its phase while it keeps most of the ideal framework's bonds, gains few others, and keeps roughly its shape, so it may be tilted, distorted, or rebuilt around a dopant.", "known_errors": ["Against measurements, where the first method is judged by marks that were set beforehand. In these checks alone, a cell with any polar distortion counts as having a 1/ε of 0, since none of the measured crystals is ferroelectric.", "1/ε of titanates and KTaO₃ at room temperature, in r²SCAN+rVV10, PBEsol and the LDA: 5 values are off by a mean 46%, 61% and 32%, or with signs −43%, −61% and −12% (mark 20%). That misses. Scored again afterwards, with each polar cell's own permittivity: 5 values are off by a mean 36%, 42% and 32%, or with signs −33%, −41% and −12%.", "1/ε of rutile, titanates and BaZrO₃ under 50 K, in r²SCAN+rVV10, PBEsol and the LDA: 6 values are off by a mean 32%, 49% and 31%, or with signs −27%, −49% and −2.7% (mark 20%). That misses.", "1/ε between undoped oxides or their axes, in r²SCAN+rVV10, PBEsol and the LDA: 20 changes are off by 23%, 24% and 26% of their mean size (mark 50%); the sign is right in 20, 20 and 20 of 20 (mark 80%). That passes. Scored again afterwards, with each polar cell's own permittivity: 20 changes are off by 24%, 26% and 26% of their mean size; the sign is right in 20, 19 and 20 of 20.", "1/ε with doping or alloying, in rutile, perovskites and MgO, where Al in rutile has only a sign, in r²SCAN+rVV10, PBEsol and the LDA: 7 changes are off by 132%, 122% and 136% of their mean size (mark 50%); the sign is right in 8, 5 and 7 of 10 (mark 80%). That misses. Scored again afterwards, with each polar cell's own permittivity: 7 changes are off by 62%, 72% and 63% of their mean size; the sign is right in 8, 6 and 7 of 10.", "Whether a crystal, alloy or strained film is ferroelectric when cold, in r²SCAN+rVV10, PBEsol and the LDA: it's right in 17, 15 and 17 of 19 (mark 80%). That passes.", "SrTiO₃'s permittivity between ±1 MV/cm at room temperature, from a fit that is probably extrapolated, and which of two directions in rutile a field lowers more, in r²SCAN+rVV10, PBEsol and the LDA: 1 value is off by 39%, 54% and 17%, or with signs 39%, 54% and 17% (mark 30%); the sign is right in 1, 1 and 1 of 1 (mark 100%). That misses.", "Undoped oxides' soft modes at room temperature, in r²SCAN+rVV10, PBEsol and the LDA: 11 values are off by a mean 17%, 27% and 15%, or with signs −14%, −27% and −9% (mark 15%). That misses.", "Undoped oxides' lattice constants at room temperature, in r²SCAN+rVV10, PBEsol and the LDA: 12 values are off by a mean 0.2%, 0.3% and 1.2%, or with signs −0.2%, −0.3% and −1.2% (mark 0.5%). That passes.", "Undoped oxides' optical permittivity, which for the first method is PBEsol's on its structure, in r²SCAN+rVV10, PBEsol and the LDA: 7 values are off by a mean 15%, 16% and 15%, or with signs 15%, 16% and 15% (mark 10%). That misses.", "Undoped oxides' gaps, mostly optical ones, in HSE06, the dielectric-dependent hybrid, r²SCAN+rVV10, PBEsol and the LDA: 18 values are off by a mean 8%, 6%, 29%, 42% and 40%, or with signs −2.6%, 3.0%, −29%, −42% and −40% (mark 10%); 11 changes are off by 38%, 20%, 38%, 48% and 43% of their mean size (mark 50%); the sign is right in 10, 11, 10, 9 and 10 of 11 (mark 80%). That passes.", "Undoped CaTiO₃'s permittivity in r²SCAN+rVV10 is about 290 to 590 along its axes, against a measured 170 at room temperature (quoted by Železný and others).", "A ferroelectric cell's permittivity is that of one frozen domain. So a dopant or strain that makes it more polar can lower it here, and yet raise it at room temperature, by bringing the Curie point nearer. No such permittivity has a check against measurements.", "A finer k-mesh moved a soft mode's force constant by up to 0.1 eV/Å² in rutile, anatase and SrTiO₃, which is about 3% of a permittivity of 100, and 30% of one of 1,000. Equivalent axes can differ by as much. Four cases were repeated whole on finer meshes, which moved their gaps by under 1%.", "In the first 63 repeats in Quantum ESPRESSO, with other potentials, PBEsol's 1/ε differed by a median 3%. Soft crystals differed more: KTaO₃'s permittivity was about 330 here and 2,500 there, and BaO's 109 and 75.", "A doped cell is one arrangement, and not an average over them. So the arrangement, and the cell's shape, can decide the sign of a change, and of a trend with the share.", "The learned potential slightly favours polar forms. Of the first 135 cells that were searched again from another seed, two ended lower, by 1 and 4 meV per formula unit. "], "doubts": ["Some of these results are doubtful; see the notes after them."], "static_permittivity_along_a_b_c": {"r²SCAN+rVV10": [158, 50.1, 109], "PBEsol": [189, 44.9, 110], "LDA": [139, 49.4, 87.1]}, "mean_static_permittivity": {"r²SCAN+rVV10": 106, "PBEsol": 115, "LDA": 91.8}, "optical_permittivity_along_a_b_c": {"PBEsol on the r²SCAN+rVV10 structure": [5.99, 5.82, 6.24], "PBEsol": [5.96, 5.76, 6.22], "LDA": [6.03, 5.92, 6.29]}, "along a (the most polarisable axis in PBEsol)": {"static_permittivity's_numerical_range": {"r²SCAN+rVV10": [138, 191], "PBEsol": [157, 248], "LDA": [120, 172]}, "permittivity_between_fields_of_±1_MV_per_cm": {"r²SCAN+rVV10": 128, "PBEsol": 139, "LDA": 117}, "polarisation_gained_in_each_field_uC_per_cm2": {"r²SCAN+rVV10": [11.22, 11.22], "PBEsol": [12.2, 12.2], "LDA": [10.26, 10.26]}, "energy_stored_in_each_field_J_per_cm3": {"r²SCAN+rVV10": [5.06, 5.06], "PBEsol": [5.32, 5.32], "LDA": [4.73, 4.73]}}, "soft_mode_along_a_b_c_per_cm": {"r²SCAN+rVV10": [64, 84, 117], "PBEsol": [56, 87, 114], "LDA": [57, 86, 120]}, "its_share_of_the_ions'_permittivity": {"r²SCAN+rVV10": [0.61, 0.37, 0.31], "PBEsol": [0.63, 0.32, 0.26], "LDA": [0.37, 0.33, 0.19]}, "the_cell's_lowest_and_highest_optical_vibration_per_cm": {"PBEsol": [56, 814]}, "gap_eV": {"r²SCAN+rVV10": 2.9, "PBEsol": 2.49, "LDA": 2.45, "HSE06": 4.06, "dielectric-dependent hybrid": 4.02}, "dielectric-dependent_hybrid's_share_of_exact_exchange": 0.166, "space_group": {"r²SCAN+rVV10": "Pmm2, with a polar distortion", "PBEsol": "Pmm2, with a polar distortion", "LDA": "Pmm2, with a polar distortion"}, "a_b_c_A": {"r²SCAN+rVV10": [3.82, 3.87, 3.829], "PBEsol": [3.81, 3.874, 3.82], "LDA": [3.778, 3.825, 3.79]}, "angles_deg": {"r²SCAN+rVV10": [90.0, 90.0, 90.0], "PBEsol": [90.0, 90.0, 90.0], "LDA": [90.0, 90.0, 90.0]}, "volume_per_formula_unit_A3": {"r²SCAN+rVV10": 56.62, "PBEsol": 56.38, "LDA": 54.78}, "mean_polar_shift_of_Ti_along_a_b_c_A": {"r²SCAN+rVV10": [0.0, -0.136, 0.0], "PBEsol": [0.0, -0.147, 0.0], "LDA": [0.0, -0.127, 0.0]}, "polarisation_of_the_ions'_shifts_by_formal_charges_uC_per_cm2": {"r²SCAN+rVV10": 25.6, "PBEsol": 27.8, "LDA": 25.3}, "mean_angle_at_the_anions_that_join_octahedra_deg": {"r²SCAN+rVV10": 156.1, "PBEsol": 155.5, "LDA": 155.4}, "what_explains_them_in_r²SCAN+rVV10": {"by_element": {"La": {"mean_bond_A": 2.589, "shortest_bond_A": 2.503, "coordination": 10.1, "largest_shift_A": 0.22, "mean_PBEsol_born_charge_along_a_b_c_e": [3.85, 4.45, 3.98]}, "Ca": {"mean_bond_A": 2.462, "shortest_bond_A": 2.309, "coordination": 7.3, "largest_shift_A": 0.42, "mean_PBEsol_born_charge_along_a_b_c_e": [2.52, 2.54, 2.56]}, "Ti": {"mean_bond_A": 1.939, "shortest_bond_A": 1.83, "coordination": 5.6, "largest_shift_A": 0.19, "mean_PBEsol_born_charge_along_a_b_c_e": [6.45, 6.0, 6.84]}, "O": {"largest_shift_A": 0.44, "mean_PBEsol_born_charge_along_a_b_c_e": [-3.0, -2.9, -3.14]}}, "framework's_bonds": {"ideal": 48, "lost": 0, "new": 0}, "valence_edge": {"over_the_mean_potential_at_the_oxygen_cores_eV": 121.96, "elements'_shares": {"O": 0.95}}, "conduction_edge": {"over_the_mean_potential_at_the_oxygen_cores_eV": 124.86, "elements'_shares": {"Ti": 0.93}}}, "changes": {"from": "perovskite CaTiO₃, stress-free", "1000 over the mean static permittivity": {"r²SCAN+rVV10": 7.5, "PBEsol": 8.5, "LDA": 5.7, "methods_agree_on_the_sign": "yes", "note": "In PBEsol this change is only an estimate, since a direction in the cell that it's compared with is too flat to resolve. With a force constant of 0.02 eV/Å² there, 1000 over that cell's permittivity is 0.2, but it could be from 0 to 0.9."}, "the permittivity between fields of ±1 MV/cm along the most polarisable axis": {"r²SCAN+rVV10": -63.0, "PBEsol": -69.0, "LDA": -32.0, "methods_agree_on_the_sign": "yes"}, "the gap, in eV": {"r²SCAN+rVV10": 0.06, "PBEsol": 0.06, "LDA": 0.03, "HSE06": 0.09, "dielectric-dependent hybrid": 0.16, "methods_agree_on_the_sign": "yes"}}, "r²SCAN+rVV10_structure": {"cell_A": [[7.64, 0.0, 0.0], [0.0, 7.741, 0.0], [0.0, 0.0, 7.659]], "fractional_positions": {"La": "0.0000 0.9853 0.0000; 0.0000 0.4799 0.0000", "Ca": "0.0000 0.0010 0.5000; 0.0000 0.4627 0.5000; 0.5000 0.9529 0.0000; 0.5000 0.4907 0.0000; 0.5000 0.5207 0.5000", "Ti": "0.2623 0.2368 0.2540; 0.2623 0.2368 0.7460; 0.2511 0.7434 0.2598; 0.2511 0.7434 0.7402; 0.7377 0.2368 0.2540; 0.7377 0.2368 0.7460; 0.7489 0.7434 0.2598; 0.7489 0.7434 0.7402", "O": "0.2732 0.2933 0.0000; 0.0000 0.2279 0.2161; 0.2772 0.0057 0.2064; 0.2108 0.2250 0.5000; 0.0000 0.2279 0.7839; 0.2772 0.0057 0.7936; 0.2116 0.7287 0.0000; 0.0000 0.7998 0.2774; 0.2109 0.5072 0.2790; 0.2832 0.7747 0.5000; 0.0000 0.7998 0.7226; 0.2109 0.5072 0.7210; 0.7268 0.2933 0.0000; 0.5000 0.3045 0.2792; 0.7228 0.0057 0.2064; 0.7892 0.2250 0.5000; 0.5000 0.3045 0.7208; 0.7228 0.0057 0.7936; 0.7884 0.7287 0.0000; 0.5000 0.7134 0.2132; 0.7891 0.5072 0.2790; 0.7168 0.7747 0.5000; 0.5000 0.7134 0.7868; 0.7891 0.5072 0.7210"}}, "notes_on_the_results": {"doubts": ["In PBEsol a vibration that carries a dipole is so soft that the static permittivity along a (the most polarisable axis in PBEsol) is uncertain by more than 20%.", "In r²SCAN+rVV10, PBEsol and the LDA the cell is polar, so its permittivity may be a frozen ferroelectric's, and far from that at room temperature."]}, "run_times": ["a search with the learned potential PET-MAD (39 atoms): 324 s on 16 vCPUs (AMD EPYC).", "a search with the learned potential PET-MAD (39 atoms): 429 s on 32 vCPUs (AMD EPYC).", "PBEsol relaxation in VASP, 6 runs (39 atoms): 242 to 471 s each on 32 vCPUs (AMD EPYC, Intel Xeon).", "PBEsol forces on displaced atoms in VASP, 4 runs (39 atoms): 1,853 to 3,262 s each on 32 vCPUs (AMD EPYC, Intel Xeon).", "r²SCAN+rVV10 relaxation in VASP (39 atoms): 689 s on 32 vCPUs (Intel Xeon).", "PBEsol permittivity and Born charges by perturbation theory in VASP, 2 runs (39 atoms): 1,576 to 1,807 s each on 32 vCPUs (AMD EPYC).", "r²SCAN+rVV10 forces on displaced atoms in VASP, 3 runs (39 atoms): 1,251 to 1,565 s each on 32 vCPUs (AMD EPYC).", "r²SCAN+rVV10 relaxation under constant forces in VASP, 2 runs (39 atoms): 742 to 1,521 s each on 32 vCPUs (AMD EPYC, Intel Xeon).", "r²SCAN+rVV10 levels on a fine mesh in VASP (39 atoms): 983 s on 32 vCPUs (AMD EPYC).", "PBEsol relaxation under constant forces in VASP (39 atoms): 718 s on 32 vCPUs (AMD EPYC).", "PBEsol levels on a fine mesh in VASP, 2 runs (39 atoms): 616 to 856 s each on 32 vCPUs (AMD EPYC).", "LDA relaxation in VASP (39 atoms): 635 s on 32 vCPUs (AMD EPYC).", "LDA forces on displaced atoms in VASP (39 atoms): 882 s on 32 vCPUs (Intel Xeon).", "LDA permittivity and Born charges by perturbation theory in VASP (39 atoms): 1,603 s on 32 vCPUs (AMD EPYC).", "LDA relaxation under constant forces in VASP (39 atoms): 547 s on 32 vCPUs (AMD EPYC).", "LDA levels on a fine mesh in VASP (39 atoms): 616 s on 32 vCPUs (AMD EPYC).", "HSE06 single point in VASP (39 atoms): 803 s on 32 vCPUs (AMD EPYC).", "dielectric-dependent hybrid single point in VASP (39 atoms): 679 s on 32 vCPUs (AMD EPYC)."]}